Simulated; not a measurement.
{"material": "amorphous B₅₁Si₄₉ oxynitride with 22% N", "family": "silicate glasses and oxynitrides", "design": {"base": "Si", "second": "B", "second_percent": 51, "third": null, "third_percent": 0, "fourth": null, "fourth_percent": 0, "nitrogen": 22}, "nominal_atomic_percent": {"B": 19.83, "N": 13.45, "O": 47.67, "Si": 19.05}, "method": "One cell of this glass, which learned potentials quenched from the melt and DFT then relaxed. One cell's values scatter about the glass's. Springs kept the hot anions from pairing. So fast a quench leaves more disorder than a real glass has, and the composition may really crystallise or unmix. VASP then calculated the cells in r²SCAN+rVV10 at one k-point, without spin. A cell counts as relaxed if no force is over 0.15 eV/Å. A learned potential proposes how the ions follow a strain or a field, and directions in which it slides are pinned. That can leave one cell's modulus a fifth too high. The moduli are Voigt's averages, an upper bound. Neighbours are counted within 1.32 times the cation's usual distance to its three nearest anions, and their means are over the cations. The mean bond length averages each kind of bond's median. The formation energy is from the elements' crystals and molecules, whose runs had their own cutoff and k-meshes, with no correction. The electrons' responses are plain r²SCAN's. The spectrum is of independent electrons on a finer mesh, with the empty bands raised by HSE06's shift. Tauc's line is fitted where α is 30,000 to 100,000 per cm, and no gap is given where it ends well below the cells' lowest transitions. The index is at 633 nm, from ε∞ in a finite field, with that spectrum's dispersion.", "check_against_measurements": {"summary": "Against measurements on dense films and bulk glasses of oxides and oxynitrides, this method's mean error, and its root-mean-square error in a change, were: density 1% low and 5% (45 cases); Young's modulus 18% low and 21% (29 cases); index 1% high and 3% (34 cases); dielectric constant κ 3% low and 37% (76 cases); Tauc gap 13% low and 23% (31 cases, and 1 with no value). Over amorphous materials of all sorts, they were 1% high and 2% for 50 bond lengths, and 1% high and 13% for 53 coordination numbers. No formation energy or thermal conductivity was compared.", "properties": {"density": {"bar": "met", "least_change_taken_as_resolved": "12%"}, "Young's modulus": {"bar": "missed, with an error in a change of 21% (23% among films), against a bar of 11% and 64% for predicting no change", "least_change_taken_as_resolved": "26%"}, "refractive index": {"bar": "missed, with an error in a change of 4.1% among films, against a bar of 3.5% and 19% for predicting no change", "least_change_taken_as_resolved": "7%"}, "dielectric constant κ": {"bar": "missed, with an error in a change of 37% (45% among films), against a bar of 15% and 90% for predicting no change", "least_change_taken_as_resolved": "57%"}, "Tauc gap": {"bar": "missed, with an error in a change of 23%, against a bar of 9% and 39% for predicting no change", "least_change_taken_as_resolved": "26%"}, "mean bond length": {"bar": "missed, with an error in a change of 2.7% among films, against a bar of 2% and 22% for predicting no change", "least_change_taken_as_resolved": "4%"}, "mean coordination number": {"bar": "missed, with an error in a change of 13% (15% among films), against a bar of 10% and 69% for predicting no change", "least_change_taken_as_resolved": "17%"}}}, "caution": "Some of these results are doubtful; see the notes after them.", "atoms_in_the_cell": {"B": 19, "N": 13, "O": 47, "Si": 19}, "density_g_per_cm3": 2.227, "youngs_modulus_gpa": 61.468, "mean_coordination": 3.447, "mean_bond_length_angstrom": 1.546, "formation_energy_ev_per_atom": -2.304, "static_dielectric_constant": 4.249, "refractive_index": 1.577, "tauc_gap_ev": 5.877, "bulk_modulus_gpa": 37.589, "shear_modulus_gpa": 25.039, "electronic_dielectric_constant": 2.449, "hse06_gap_between_levels_at_gamma_ev": 5.784, "failures": [], "structure_from_the_learned_potential": {"cubic_cell_side_angstrom": 10.764, "positions_angstrom": {"B": [[4.517, 8.072, 9.895], [9.951, 8.572, 10.346], [0.158, 1.178, 8.811], [3.612, 9.268, 4.975], [5.988, 4.27, 0.427], [3.446, 7.878, 1.445], [4.162, 4.811, 4.491], [2.585, 7.016, 8.175], [5.507, 6.752, 1.012], [8.855, 1.079, 3.038], [6.413, 0.253, 7.897], [6.934, 6.967, 7.578], [7.131, 2.491, 8.358], [3.173, 2.656, 4.596], [1.239, 10.233, 5.289], [1.803, 1.862, 9.256], [8.462, 0.749, 8.854], [7.666, 3.956, 6.55], [5.62, 10.212, 5.697]], "N": [[9.772, 0.613, 8.242], [4.942, 8.963, 5.088], [2.42, 9.715, 4.952], [0.1, 10.703, 5.641], [10.068, 9.772, 0.49], [8.599, 8.142, 9.927], [4.527, 7.714, 0.543], [3.209, 7.925, 9.165], [0.628, 1.525, 10.157], [7.411, 10.5, 8.803], [0.353, 7.744, 10.004], [9.656, 5.852, 8.642], [1.345, 3.111, 1.867]], "O": [[10.763, 3.742, 4.112], [6.019, 0.539, 4.965], [3.658, 1.917, 1.001], [8.415, 5.709, 0.27], [4.863, 5.94, 4.87], [7.932, 1.881, 3.635], [3.046, 4.412, 0.299], [8.54, 10.567, 2.776], [2.527, 7.111, 6.802], [5.35, 3.357, 10.378], [3.239, 1.867, 3.481], [8.127, 7.382, 7.031], [8.07, 2.02, 9.242], [8.64, 8.119, 2.324], [1.278, 1.515, 8.034], [5.791, 7.117, 6.884], [10.562, 6.897, 6.308], [1.46, 5.859, 1.926], [1.553, 6.771, 4.435], [9.574, 3.83, 1.714], [10.315, 2.529, 6.333], [4.213, 3.533, 4.985], [1.693, 10.052, 10.037], [2.269, 8.37, 1.018], [3.022, 2.427, 9.331], [6.214, 1.616, 7.793], [3.211, 4.944, 3.514], [8.55, 4.965, 6.239], [7.041, 7.424, 4.474], [6.972, 3.85, 1.261], [1.595, 0.428, 1.722], [7.283, 9.759, 0.67], [5.746, 10.169, 7.047], [5.566, 5.564, 0.35], [1.178, 4.765, 6.21], [7.097, 3.158, 5.593], [1.754, 6.013, 8.644], [0.5, 4.899, 10.565], [10.096, 1.527, 2.72], [6.966, 6.337, 8.802], [3.482, 7.42, 2.743], [5.722, 8.588, 9.44], [8.203, 5.615, 2.923], [8.319, 0.852, 6.055], [7.323, 3.748, 7.868], [6.247, 7.083, 2.076], [2.055, 2.535, 5.359]], "Si": [[2.444, 1.79, 2.061], [0.682, 3.369, 5.54], [9.891, 0.935, 6.507], [8.381, 6.462, 9.62], [7.267, 1.627, 5.087], [9.278, 6.222, 7.009], [1.288, 6.365, 5.968], [10.607, 3.061, 2.66], [0.363, 6.087, 9.472], [8.294, 4.747, 1.563], [1.906, 8.474, 10.203], [5.631, 7.329, 5.276], [8.664, 9.558, 1.544], [2.391, 6.295, 3.161], [3.788, 3.037, 10.616], [1.572, 4.548, 0.964], [0.737, 0.09, 0.358], [7.2, 9.212, 9.896], [7.575, 7.099, 2.983]]}}, "structure_relaxed_by_dft": {"cubic_cell_side_angstrom": 10.765, "positions_angstrom": {"B": [[4.53, 8.073, 9.914], [9.957, 8.563, 10.357], [0.153, 1.205, 8.784], [3.587, 9.28, 4.936], [5.995, 4.304, 0.398], [3.478, 7.919, 1.479], [4.187, 4.798, 4.484], [2.595, 7.007, 8.19], [5.513, 6.753, 1.008], [8.882, 1.09, 3.077], [6.394, 0.243, 7.905], [6.934, 6.976, 7.584], [7.082, 2.495, 8.378], [3.174, 2.639, 4.577], [1.202, 10.21, 5.27], [1.811, 1.893, 9.217], [8.462, 0.756, 8.848], [7.627, 3.96, 6.569], [5.598, 10.205, 5.706]], "N": [[9.768, 0.632, 8.231], [4.916, 8.966, 5.086], [2.394, 9.74, 4.888], [0.038, 10.638, 5.617], [10.07, 9.783, 0.476], [8.607, 8.138, 9.937], [4.559, 7.749, 0.575], [3.215, 7.885, 9.207], [0.643, 1.521, 10.125], [7.421, 10.497, 8.782], [0.356, 7.722, 10.035], [9.659, 5.843, 8.646], [1.355, 3.119, 1.867]], "O": [[0.031, 3.814, 4.115], [5.99, 0.542, 4.977], [3.657, 1.922, 0.967], [8.443, 5.718, 0.286], [4.872, 5.923, 4.898], [7.931, 1.875, 3.655], [3.069, 4.418, 0.298], [8.578, 10.589, 2.759], [2.533, 7.097, 6.813], [5.369, 3.368, 10.358], [3.258, 1.856, 3.456], [8.132, 7.392, 7.037], [8.059, 2.027, 9.229], [8.582, 8.137, 2.3], [1.266, 1.583, 7.992], [5.788, 7.131, 6.891], [10.571, 6.871, 6.308], [1.495, 5.873, 1.916], [1.594, 6.692, 4.457], [9.564, 3.809, 1.729], [10.296, 2.495, 6.277], [4.202, 3.521, 4.986], [1.688, 10.032, 10.023], [2.296, 8.404, 1.043], [3.034, 2.454, 9.301], [6.166, 1.608, 7.824], [3.282, 4.942, 3.459], [8.521, 4.966, 6.261], [7.027, 7.436, 4.487], [6.959, 3.9, 1.271], [1.599, 0.435, 1.694], [7.289, 9.793, 0.647], [5.73, 10.156, 7.054], [5.572, 5.597, 0.28], [1.185, 4.728, 6.261], [7.076, 3.151, 5.607], [1.753, 6.008, 8.651], [0.506, 4.885, 10.575], [10.138, 1.552, 2.827], [6.977, 6.336, 8.806], [3.497, 7.451, 2.781], [5.739, 8.58, 9.449], [8.249, 5.635, 2.945], [8.291, 0.841, 6.068], [7.258, 3.757, 7.882], [6.218, 6.977, 2.122], [2.036, 2.511, 5.311]], "Si": [[2.452, 1.791, 2.043], [0.68, 3.357, 5.541], [9.874, 0.901, 6.493], [8.389, 6.456, 9.629], [7.246, 1.62, 5.1], [9.273, 6.222, 7.014], [1.299, 6.327, 5.993], [10.627, 3.088, 2.683], [0.363, 6.071, 9.48], [8.306, 4.761, 1.583], [1.908, 8.456, 10.232], [5.609, 7.336, 5.284], [8.663, 9.579, 1.53], [2.429, 6.288, 3.159], [3.805, 3.047, 10.59], [1.593, 4.553, 0.964], [0.741, 0.092, 0.332], [7.215, 9.217, 9.882], [7.561, 7.098, 2.997]]}}, "notes_on_the_results": {"known_limit": "Over the 6 cells of amorphous B₅₁Si₄₉ oxynitride with 22% N, 9 of the 119 B atoms have only two neighbours. The learned potential's fast quench often leaves such atoms, so boron's coordination here, and the properties that depend on it, needn't be a real glass's."}, "run_times": ["melt and quench on the learned potential PET-MAD-S 1.6 (with VASP's single points, to correct its pressure), 6 runs (98 to 103 atoms): 6,085 to 7,356 s each on 4 vCPUs (AMD EPYC).", "r²SCAN+rVV10 relaxation in VASP, 6 runs (98 to 103 atoms): 308 to 884 s each on 16 vCPUs (AMD EPYC).", "r²SCAN response to a field in VASP, 4 runs (98 to 100 atoms): 749 to 1,493 s each on 16 vCPUs (AMD EPYC, Intel Xeon).", "r²SCAN+rVV10 force constants in VASP, 4 runs (98 to 100 atoms): 429 to 556 s each on 16 vCPUs (AMD EPYC, Intel Xeon).", "r²SCAN+rVV10 elastic constants in VASP, 6 runs (98 to 103 atoms): 616 to 1,135 s each on 16 vCPUs (AMD EPYC, Intel Xeon).", "HSE06 levels in VASP, 4 runs (98 to 100 atoms): 65 to 125 s each on 16 vCPUs (AMD EPYC, Intel Xeon).", "r²SCAN optical spectrum in VASP, 4 runs (98 to 100 atoms): 358 to 553 s each on 16 vCPUs (AMD EPYC, Intel Xeon)."]}